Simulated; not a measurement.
{"formula": "Ag2InSe2S", "space_group": "Cc", "property": "plasma frequency and Fermi velocity", "method": {"name": "r²SCAN+rVV10", "program": "The DFT code and BoltzTraP2 26.3.1", "known_error": "In our tests on 28 metals, its plasma frequencies missed the measured ones by 13% in the median and were mostly too high, most of all in the magnets Fe and FeSn, at 1.7 and 2.6 times the measured."}, "notes": ["BoltzTraP2 interpolated the bands from 205 irreducible k-points. The sums over the Fermi surface are at 300 K, without spin–orbit coupling. The plasma frequency is Drude's, unscreened. All electrons are taken to have one mean free path λ, which isn't calculated. Correlations that make electrons heavier are left out."], "values": {"plasma_frequency_eV": 2.27, "rms_fermi_velocity_1e5_m_per_s": 3.12, "resistivity_times_mean_free_path_1e-16_ohm_m2": 32.1, "lowest_plasma_frequency_eV": 2.02, "highest_plasma_frequency_eV": 2.69, "resistivity_times_mean_free_path_along_best_axis_1e-16_ohm_m2": 22.8, "resistivity_times_mean_free_path_along_worst_axis_1e-16_ohm_m2": 40.5}, "structure": {"cell": {"a": 7.18, "b": 12.631, "c": 7.114, "beta": 107.46}, "sites": [["Ag", "4a", 0, 0.0909, 0], ["Ag", "4a", 0.0368, 0.2509, 0.4857], ["In", "4a", 0.0272, 0.4129, 0.0078], ["Se", "4a", 0.3911, 0.0851, 0.1237], ["Se", "4a", 0.4034, 0.4144, 0.122], ["S", "4a", 0.3965, 0.2458, 0.6248]], "relaxed_in": "r²SCAN+rVV10", "starting_structure": "a calculated one from the Open Quantum Materials Database"}, "ground_state": {"method": "r²SCAN+rVV10", "program": "dft", "energy_above_hull_meV_per_atom": 87, "magnetic_order": "none"}, "notes_on_the_results": {"notes": ["The plasma frequency is 2.69 eV at 5° from c, 2.05 along b and 2.02 at 5° from the normal to the bc plane, with a root mean square of 2.27. On their own k-mesh, these sums have 0.52 states per eV and atom at the Fermi level.", "The resistivity times λ is 22.8 × 10⁻¹⁶ Ω m² at 3° from c, 40.2 along b and 40.5 at 3° from the normal to the bc plane, with a harmonic mean of 32.1."]}, "run_times": {"this_property": ["r²SCAN+rVV10 single point with band energies, 3 runs (12 atoms, 160 k-points): from 27 s (bands at 88 k-points) to 74 s (bands at 320 k-points) on 16 vCPUs (AMD EPYC), summing to 2.2 min.", "BoltzTraP2, band interpolation and Boltzmann transport, 2 runs (12 atoms, 5 bands): 3 s (88 irreducible k-points) and 3 s (205 irreducible k-points) on 4 vCPUs (AMD EPYC).", "Together these used 36 vCPU-minutes."]}}